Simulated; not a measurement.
{"formula": "WCoPt2", "space_group": "I4/mmm", "property": "optical response and colour of a metal", "method": {"name": "r²SCAN", "program": "dft", "known_error": "In our tests on 21 metals, its reflectance near 633 nm missed the measured one by 4 percentage points in the median, but by 19 to 28 in copper, TiN and AuAl₂, and in an earlier test by 38 in VN."}, "notes": ["The spectrum is that of independent particles, without local fields or spin–orbit coupling. The free electrons' damping isn't calculated, but taken as 0.1 eV. The transitions between bands are smeared by 0.1 eV, and their lifetimes, which would smooth peaks and dips, are left out.", "A reflectance is a flat surface's at normal incidence, and the colour is that of its mirror reflection in daylight. They and ε are means over polarisations. The film is free-standing and has that mean ε, and the sunlight is AM1.5G. The sphere is far smaller than the wavelength, and a value for a range is a mean over photon energy. The dip is the lowest clear local minimum from 390 to 750 nm, and its place is only rough.", "These are the figures of the magnetic order that is given, and can change much with that order. The plasma energy and colour can be far off if the moments are false. Its magnetic order, with its orbitals, has less symmetry than the structure, and so adds to any difference between polarisations. Domains, or warmth, would average that part out.", "The lowest plasmon is taken as the first energy at which ε₁ rises through zero with an ε₂ under 2, or under 5 if that zero is sharp.", "The remaining notes are on the crystal's structure and ground state.", "r²SCAN puts the magnetic metals Cr, Fe and Co too low in energy beside many of their compounds, so one that has been made can seem unstable, most of all where that element is among its competing phases.", "r²SCAN can give a metal moments that are too large, or that the real one lacks, and can choose the wrong order."], "caution": "The crystal's structure or ground state is in some doubt; see the notes after the results.", "structure": {"cell": {"a": 3.802, "c": 7.876}, "sites": [["W", "2a", 0, 0, 0], ["Co", "2b", 0, 0, 0.5], ["Pt", "4d", 0, 0.5, 0.25]], "relaxed_in": "r²SCAN", "starting_structure": "a calculated one from the Alexandria database"}, "values": {"unscreened_plasma_energy_of_free_electrons_eV": 3.7, "polarisation_of_plasmon_and_onset": "across c", "lowest_plasmon_eV": null, "interband_onset_eV": null, "reflectance_percent": {"450 nm": 60, "550 nm": 57, "633 nm": 57, "650 nm": 57}, "permittivity_at_633_nm": {"ε1": 9.3, "ε2": 31}, "dip_in_reflectance": {"wavelength_nm": 660, "reflectance_percent": 57}, "interband_ε2": {"0.5 eV": 59, "0.75 eV": 48, "1 eV": 44, "1.25 eV": 37, "1.5 eV": 31, "2 eV": 30, "3 eV": 29, "5 eV": 9.4}, "colour_CIELAB": {"L*": 80, "a*": 1, "b*": -2, "C*": 2}, "sunlight_absorbed_by_an_opaque_piece_percent": 40, "daylight_through_a_10_nm_film_percent": 14, "width_of_hyperbolic_range_eV": null, "absorption_of_a_small_sphere_in_water_um2_per_um3": {"400 to 700 nm": 7.9, "700 to 1350 nm": 3.6}, "mean_interband_ε2_from_800_to_2500_nm": 42}, "ground_state": {"method": "r²SCAN", "program": "dft", "energy_above_hull_meV_per_atom": 105, "magnetic_order": "antiferromagnetic"}, "notes_on_the_results": {"notes": ["The free electrons' plasma energy is 3.70 eV (4.0 across c and 3.0 along c). The plasmon is given for light polarised across c, where the crystal conducts best. That polarisation's ε₁ first rises through zero at 0.67 eV, but with an ε₂ of 55 that is too damped to count as a plasmon. That polarisation has no plasmon up to 24 eV.", "For light polarised across c, the ε₂ of the transitions between bands is already over 1 at 0.3 eV, the lowest energy that is looked at, so no onset is given.", "At 633 nm, depending on the polarisation, the reflectance runs from 53 to 60%, a contrast of 7 points.", "The absorption of a small sphere of it in water has no strong, clear peak between 0.5 and 5 eV, but rises to 54 μm² per μm³ by 5 eV. The sphere's plasmon needs ε₁ near −3.5 and a small ε₂.", "From 2.71 eV to 3.22 eV, ε₁ is negative for one polarisation and positive for another, and that is the widest of several such stretches. But to count as hyperbolic it has to be larger in size than ε₂ in both, and no such range is 0.05 eV wide. Within that stretch it comes nearest at 2.94 eV, where ε is −3.0 + 29i across c and 3.9 + 32i along c.", "The order of its spins splits polarisations that the structure makes alike, so its contrast between polarisations and any hyperbolic range may owe something to that order, and aren't given as values.", "The remaining notes are on the crystal's structure and ground state.", "In its magnetic order, a distortion strains the crystal by up to 1.2% and shifts atoms by up to 0.01 Å, which is averaged out in the structure that is given."]}, "run_times": {"this_property": ["r²SCAN single point with independent-particle optics (8 atoms, 810 k-points, 144 bands, k·p interpolation between the k-points, spin-polarised): 2.9 min on 16 vCPUs (Intel Xeon)."]}}